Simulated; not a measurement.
{"formula": "Ag2SeO4", "space_group": "Fddd", "property": "effective masses", "method": {"name": "r²SCAN without spin–orbit coupling or phonons, as the bare bands' conductivity masses, averaged over each edge's carriers at 300 K", "program": "The DFT code and BoltzTraP2 26.3.1"}, "notes": ["A carrier's mass is the harmonic mean over directions.", "The distance to the next band is the least at one k-point, among the states within 0.1 eV of the edge.", "Coordinates of k are in the reciprocal axes of the conventional cell.", "The remaining notes are on the crystal's structure and ground state.", "r²SCAN puts Cu's and Ag's filled d levels too high, so such a compound's gap is typically 0.8 to 1.5 eV too narrow, and can close."], "caution": "Some of these results are doubtful; see the notes after them.", "structure": {"origin_choice": 2, "cell": {"a": 5.819, "b": 11.057, "c": 12.827}, "sites": [["Ag", "16f", 0.125, 0.4271, 0.125], ["Se", "8a", 0.125, 0.125, 0.125], ["O", "32h", 0.0347, 0.2856, 0.4491]], "relaxed_in": "r²SCAN", "starting_structure": "a measured one from the Crystallography Open Database"}, "values": {"electron_mass_mₑ": 0.37, "electron_masses_by_direction_mₑ": {"along c": 0.31, "along b": 0.39, "along a": 0.42}, "electron_density_of_states_mass_mₑ": 0.36, "effective_density_of_conduction_states_at_300_K_per_cm3": 5.5e+18, "conduction_bottom_at": "Γ", "distance_to_the_next_conduction_band_eV": 3.65, "hole_mass_mₑ": 4.0, "hole_masses_by_direction_mₑ": {"along c": 3.4, "along a": 3.5, "along b": 5.7}, "hole_density_of_states_mass_mₑ": 8.5, "effective_density_of_valence_states_at_300_K_per_cm3": 6.2e+20, "valence_top_at": "near k = (0, 0, 0.8)", "distance_to_the_next_valence_band_eV": 0.0}, "ground_state": {"method": "r²SCAN", "program": "dft", "energy_above_hull_meV_per_atom": 0, "magnetic_order": "none"}, "notes_on_the_results": {"notes": ["The gap of these bands, 0.91 eV, is well under HSE06's with spin–orbit coupling, 2.16, so their edges may be other states than the real ones, or have other shapes.", "The remaining notes are on the crystal's structure and ground state.", "Its cell's b ends 6% longer than in the measured structure from which it began, which is beyond the usual error."], "on_the_method": {"known_error": "We have no test on bands as narrow as its holes', whose masses depend strongly on the functional, and whose real carriers often hop as small polarons."}}, "run_times": {"this_property": ["r²SCAN single point with band energies, 2 runs (14 atoms, 108 k-points): 7 s (bands at 1 k-point) and 12 s (bands at 57 k-points) on 4 vCPUs (AMD EPYC).", "r²SCAN single point with band energies, 5 runs (14 atoms, 108 k-points): from 6 s (bands at 126 k-points) to 25 s (bands at 320 k-points) on 16 vCPUs (AMD EPYC), summing to 61 s.", "BoltzTraP2, band interpolation and Boltzmann transport (14 atoms, 5 bands, 676 irreducible k-points): 24 s on 4 vCPUs (Intel Xeon).", "Together these used 19 vCPU-minutes."]}}